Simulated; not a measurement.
{"formula": "Rb4Ce3S8", "space_group": "R-3m", "property": "refractive index and optical absorption", "method": {"name": "r²SCAN+rVV10 by independent particles, moved to HSE06's gap, without excitons, local fields, phonons or spin–orbit coupling", "program": "dft", "known_error": "In our tests on 54 crystals with direct gaps over 1.2 eV, it missed the refractive index measured below the gap by 3% on average, while Abbe numbers were about a quarter too high, and absorption near the edge was often only half the measured."}, "notes": ["r²SCAN+rVV10 misplaces the f levels of Ce, so the transitions from or to them are unreliable.", "The onsets share the error of HSE06's gap. In our three tests on gaps that end in an empty f level, HSE06 without spin–orbit coupling lay 0 to 1.1 eV above the measured optical gap.", "Coordinates of k are in the reciprocal axes of the conventional cell.", "The remaining notes are on the crystal's structure and ground state.", "r²SCAN leaves the 4f electron of trivalent Ce at the Fermi level, which can make an insulator a metal. A partly filled 4f shell has several states in r²SCAN, and a calculation can end in one that is up to 0.1 eV per atom above the lowest."], "caution": "Some of these results are doubtful; see the notes after them.", "values": {"refractive_index_at_long_wavelengths": 2.21, "electronic_permittivity": 4.91, "refractive_index_at_589_nm": 2.62, "refractive_index_at_589_nm_by_polarisation": {"across c": 2.78, "along c": 2.26}, "birefringence_at_long_wavelengths": 0.224, "birefringence_at_589_nm": 0.515, "abbe_number": null, "onset_of_direct_absorption_at_1_per_μm_eV": 2.08, "onset_above_band_gap_eV": 0.13, "onset_of_direct_absorption_at_10_per_μm_eV": 2.56, "direct_absorption_at_589_nm_per_μm": 1.4, "efficiency_of_an_ideal_solar_cell_0.5_μm_thick_by_direct_absorption_percent": 19.5}, "structure": {"cell": {"a": 8.426, "c": 24.005}, "sites": [["Rb", "3a", 0, 0, 0], ["Rb", "3b", 0, 0, 0.5], ["Rb", "6c", 0, 0, 0.3565], ["Ce", "9d", 0.5, 0, 0.5], ["S", "6c", 0, 0, 0.2243], ["S", "18h", 0.1461, 0.8539, 0.105]], "relaxed_in": "r²SCAN+rVV10", "starting_structure": "a calculated one from the Alexandria database"}, "ground_state": {"method": "r²SCAN+rVV10", "program": "dft", "energy_above_hull_meV_per_atom": 108, "magnetic_order": "none"}, "notes_on_the_results": {"notes": ["Every transition is moved up by 0.91 eV, which makes the least direct gap 2.01 eV, as in HSE06. The band gap in HSE06 is 1.95 eV, and without phonons nothing is absorbed between the two.", "The transition across r²SCAN+rVV10's least direct gap, at a point near k = (0.2, 0.4, 1), is forbidden or nearly so: its Kane energy 2|p|²/m is under 0.01 eV. No transition at that point up to 3.0 eV higher has a mean Kane energy of 1 eV.", "Some polarisation reaches 1 per μm at 2.07 eV, and at 2.45 eV all of them do, a spread of 0.38 eV. By axis, it is first reached at 2.07 eV across c and 2.45 eV along c.", "Up to 9 eV, the mean ε₂, smoothed by 0.1 eV, has 5 peaks, of which the lowest in energy and the most prominent are 4.1 at 2.8 eV, 3.3 at 4.7 eV, 4.4 at 5.7 eV and 3.9 at 7.8 eV.", "Light of 589 nm lies above the direct gap, so the index there is the real part of a complex one, which we haven't tested and which can change fast with the wavelength. The mean index rises by 0.3841 from 656 to 486 nm, for an Abbe number of 4.2, which doesn't count, since the crystal absorbs at or near those wavelengths.", "Sunlight (AM1.5G) offers 15.7 mA/cm² above the band gap of 1.95 eV, of which a film 500 nm thick on a mirror, with no reflection at its front, absorbs 12.8 by direct transitions. With only the radiative loss of a perfect absorber with that gap, a film's efficiency would be 19.5%.", "Spin–orbit coupling, which is left out, narrows the least direct gap by 0.10 eV, and may move the onsets by as much.", "The remaining notes are on the crystal's structure and ground state.", "At its size, the gap in r²SCAN+rVV10 is typically 20 to 40% too narrow, by our tests, and can be under half the real one.", "Its Ce comes out tetravalent, with no moment, which is doubtful in a compound without N, O, F or Cl: in our tests Ce was trivalent in all 30 such compounds that had a gap and a measured structure, though most of their formulas ask for that. So the real crystal, if it exists, may have moments on Ce, and then a narrower gap or none, whatever the method's usual error."]}, "run_times": {"this_property": ["HSE06 single point with band energies (15 atoms, 50 k-points, bands at 3 k-points): 4.7 min on 16 vCPUs (Intel Xeon).", "r²SCAN+rVV10 single point with independent-particle optics (15 atoms, 50 k-points, 181 bands, k·p interpolation between the k-points): 88 s on 4 vCPUs (Intel Xeon).", "r²SCAN+rVV10 single point with independent-particle optics (15 atoms, 50 k-points, 1 k-point for the optics, 61 empty bands): 59 s on 4 vCPUs (Intel Xeon).", "Together these used 85 vCPU-minutes."]}}